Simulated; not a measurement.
{"formula": "SmV2O6(IO3)", "space_group": "Pbcm", "property": "Bader charges", "method": {"name": "r²SCAN, with Bader's analysis of the density", "program": "our DFT code", "known_error": "In our tests on ten compounds of lanthanides with 4f in the core, our DFT code's charge on the lanthanide was 0.03 to 0.08 e higher than VASP's, and no other element's differed by more."}, "notes": ["Sites are numbered by element in the order of the structure's list, and are given only where an element's atoms differ by 0.05 e or more.", "A Bader charge is not an oxidation state: in a salt it's usually smaller, and in an alloy it also counts how the atoms share the space.", "Our own script averages the atoms' charges, and gives any maximum of the density on a bond between two like atoms of a non-metal or metalloid to those atoms.", "The values leave out spin–orbit coupling.", "The remaining notes are on the crystal's structure and ground state.", "Sm is calculated as trivalent, with its 4f electrons held in the core, so their moment and levels are left out. Its PAW file is pslibrary's, regenerated with an added f projector that was set by agreement with VASP.", "Sm's empty 4f level may really lie below the conduction band, and narrow the gap.", "The gap in r²SCAN is usually too narrow, unless a real 4f level lies inside it.", "The ground state's values with spin–orbit coupling are our DFT code's without it, plus the changes that VASP finds in r²SCAN, since our DFT code can't add it with our PAW files that hold 4f electrons in the core."], "values": {"mean_charges_e": {"Sm": 2.35, "V": 2.3, "I": 2.75, "O": -1.08}, "charges_of_unlike_sites_e": {"O1": -1.13, "O2": -0.93, "O3": -0.98, "O4": -1.17, "O5": -1.16, "O6": -1.18, "O7": -0.98}, "mean_basin_volumes_Å3": {"Sm": 14.9, "V": 7.2, "I": 14.9, "O": 15.1}}, "structure": {"cell": {"a": 6.976, "b": 14.339, "c": 7.181}, "sites": [["Sm", "4d", 0.1482, 0.0468, 0.25], ["V", "4c", 0.461, 0.25, 0], ["V", "4d", 0.1796, 0.7715, 0.25], ["I", "4d", 0.2974, 0.4457, 0.25], ["O", "4c", 0.7388, 0.25, 0], ["O", "4d", 0.0099, 0.6929, 0.25], ["O", "4d", 0.0811, 0.876, 0.25], ["O", "4d", 0.4724, 0.0009, 0.25], ["O", "4d", 0.4704, 0.7801, 0.25], ["O", "8e", 0.1732, 0.5125, 0.069], ["O", "8e", 0.3264, 0.1578, 0.0462]], "relaxed_in": "r²SCAN", "starting_structure": "a measured one from the Crystallography Open Database"}, "ground_state": {"method": "r²SCAN", "program": "our DFT code", "energy_above_hull_meV_per_atom": 6, "magnetic_order_without_4f_moments": "none"}, "run_times": {"this_property": ["Our DFT code, r²SCAN single point with Bader charges (52 atoms, 64 k-points): 53 s on 16 vCPUs (AMD EPYC)."]}}